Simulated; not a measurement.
{"film": "RhSi", "face": "MnP-type RhSi(011)", "precursor": "Rh(CH2CHCH2)3", "co_reactants": ["SiH3Cl"], "about": "A calculated cycle of thermal atomic layer deposition (ALD), in growth on one face of the film itself, so it says nothing of nucleation on another material. Its values are calculated, and use a measurement only where they say so. The precursor and the process may never have been tried, and volatility wasn't calculated. * marks an adsorbed species, (g) a gas and (s) a solid. Formulas show which atoms are joined, and no multiple bonds.", "caveat": "In rev-vdW-DF2's tests of this slab with Cl, CO and an adatom, a finer k-mesh than the energies' moved an energy of adsorption by up to 0.02 eV (1.2%), and more held layers by 0.05 eV (3.8%), where the percentages are of those energies' mean size. The film is taken to be this form of the crystal, though it may grow in another, or be amorphous.", "series": ["Thermal ALD on MnP-type RhSi(011) with SiH3Cl, in which the metal's precursor changes", "Thermal ALD on MnP-type RhSi(011) from Rh(CH2CHCH2)3, in which the co-reactant changes", "Thermal ALD from Rh(CH2CHCH2)3 and SiH3Cl, in which the film or its face changes"], "conditions": "Rh(CH2CHCH2)3 at 10 Pa for 2 s, then SiH3Cl at 100 Pa for 10 s, each followed by 5 s in vacuum.", "method": {"slab": "The slab was cut from the crystal at rev-vdW-DF2's lattice (a = 5.570, b = 3.107, c = 6.393 Å), and is 7.0 Å thick, with its lowest 50% of atoms held and Si outermost. In rev-vdW-DF2 it had the lowest surface energy of 38 endings of 9 low-index faces that aren't polar, each in its smallest cell, at chemical potentials midway between those of the film's equilibria with its two neighbouring solids.", "dft": "Plane-wave PAW DFT in our DFT code. Each adsorbed fragment and each step was calculated alone on a slab about 11 to 14 Å wide. Learned potentials proposed poses and paths, and rev-vdW-DF2 gave the structures and the adsorbates' harmonic vibrations. r²SCAN+rVV10, optB88-vdW and RPBE are single points on those. optB88-vdW is close kin to rev-vdW-DF2, so their agreement shows little. RPBE has no dispersion, and can leave a molecule unbound on those structures, which acts as a false barrier to its landing, so its kinetics means little for bulky precursors.", "network": "The steps were listed by rule: the loss of each ligand, the scissions of small fragments, chosen transfers of H and of ligands, and the ways to volatile products. A step outside that list may be faster. A metal complex or silane that any of our cycles doses is taken only in the pose in which it lands, even where a step makes it on the face. Some have a form that is lower by 0.2 to about 2 eV, so such a step can be far too slow. A larger ligand breaks down only by the one or two routes that a rough search with the learned potential PET-MAD found easiest, and takes H in one order. That choice matters: for one Ru precursor, adding other cycles' carbon fragments cut the growth 7 to 600 times, and the precursor's own deposition thousands of times.", "rates": "Harmonic transition-state theory, on the adsorbates' own modes less a saddle's lowest, with those under 50 cm⁻¹ raised to that, and ideal gases with their full entropy. There's no tunnelling, and equivalent paths count once. Diffusion and a molecule's landing in its adsorbed state are assumed to have no barrier. An atom joins or leaves a solid, with no barrier, as a bare adatom. On a flat face a lone one usually lies well above the solid, so the last ligand may leave more easily at a real step or island. A metal atom can also do so with one of the face's O, as at a kink, and in a further run with one halogen. Either can give etching, which may or may not be real. Where DFT's layers of a compound film's own elements, or of Al or Zn, gather into islands, atoms also pass straight between those and the solids, which can speed etching as well as growth, though a step's values are a lone adatom's. Other atoms first have to leave theirs.", "simulation": "Our own mean-field rate equations, with 15 sites a nm² and nothing fitted to measurements, ran from the clean face for up to 100 cycles. Residues can go on building up for thousands, so even a growth that isn't marked as still changing may later fall, or stop. By-products never return, one with a metal, Si or B but no C or H leaves no faster than its vapour pressure in that functional allows (where it isn't also a reactant, and the calculated solids and 100 Pa of O2 can make it up; RPBE's is often many powers of ten above the others', and can give false etching), and the face keeps its structure. In a cycle, residues stay on top and block the face, and a solid that their chemical potentials favour is only noted. The precursor was also run by itself, on the steps that all its cycles on this face share, and once more with its metal's carbides, nitrides, oxides and phosphides free to grow and one atomic layer of the film within reach. Any carbon of its own can also become graphite, with no barrier, in a third such run, and in no other. In those three its own O, and its N except on a nitride, are crowded as its other fragments are. No other solid has a surface of its own, so the model can miss the growth of an oxide that ends a real window. The cycles ended sooner only where they repeated exactly, or were very slow to integrate. Any others are marked as still changing if their deposit varied by over 5% plus 0.005 atoms a nm² in the last 30, unless they swing. A swing's mean can depend on the time steps. The metal and each calculated compound of the film's two elements can grow, with no barrier to nucleation or to mixing, though a bare metal atom reaches a compound only through its pure solid, and one atomic layer of the earlier film can react in each cycle, or in the whole of a reactant's run by itself. Many windows rest on that depth. Si or B that nothing takes up stays adsorbed, so its dose limits itself by assumption. Bare foreign adatoms that are under 1e-20 a site name no solid, unless the face also holds islands of them, or bare carbon chains. A gas whose solids weren't calculated is assumed to have another halide's vapour pressure: RhCl3 takes RhI3's. In rev-vdW-DF2 at 300 °C, 37 pairs of one metal's like chlorides, bromides and iodides, of which at least one was under 100 Pa, differed by a mean 0.8 powers of ten (6% of the free energy of vaporisation), and Mo's and Rh's fluorides by up to 4.", "crowding": "A fragment's binding weakens as in DFT's layers of it, or of one with the same two or more atoms other than H, and steeply beyond the densest, which a small cell can make too sharp for a large ligand. Any other, and NH3, is raised by the layer's spreading pressure times its van der Waals footprint, and if it's volatile by at most its binding. Any attraction in DFT's layers is left out, unless single atoms gather into islands. A gas with a calculated vapour pressure counts as volatile above 1e-4 Pa, a sharp switch that can itself start or stop the growth. Only this cycle's own layers lend their curves, so another cycle on this face may crowd the same fragment differently. A molecule that may lie on top of the layer takes almost no room, so one that evaporates slowly can pile up past a layer. A metal complex's saddle is raised as its reactants are, and any other by the mean of its two sides. There are no hydrogen bonds between unlike species, so NH3 and H2O are hindered too much. In 5678 of our rev-vdW-DF2 calculations of a fragment or a saddle in a layer of another, made after this rule was chosen, the mean rise was 0.52 eV, and 0.80 eV by this rule, whose mean error was 0.50 eV (77% of the rises' mean size). 40% of those layers were of O, CO, Cl or F, and 75% on pure metals. A full layer can jam, since a step's products need their whole size in it, which can give a false lack of growth. Growth can be very sensitive to those sizes: making one residue 7% smaller cut one cycle's a hundredfold, and giving fragments that differ only in H their own sizes, in place of one, moved some onsets by over 200 K, in several functionals alike. The model also assumes that H crowds only H, that bare metal atoms crowd only each other, that a co-reactant's own O, N, halogen, Si, B, Al or Zn species crowd only each other (but for O beside a halide or oxide precursor), and that all the rest crowd each other. In DFT's layers those groups do crowd each other. The assumption stands in for a real layer's defects and for reactions on top of it, so the groups' amounts can add up to more than a real face holds. One further run has a single group. Where a layer was calculated in two cells, and its lone fragment binds more strongly in the wider one than in the narrower, that gain is left out, as is any smaller repulsion."}, "checks_against_measurements": ["This model missed our pass mark against published processes (70% of each outcome right, and temperatures within 50 K, better than guessing their median and 75% in order). So did an earlier version, whose cases guided its changes. It ran at its own doses, on flat faces, and is fitted to no case, but wasn't built blind to any. Growth counted, self-limited or not, at any temperature that the paper tried, unless one foreign solid stayed favoured. The figures are rev-vdW-DF2's. Its new cases are too few for a pass. Of 6 processes that grew the metal, it grew it in 3, but all of those are just old cases with one more dose. In 6 that grew an oxide or a nitride, it grew no metal, but nothing else either. For 7 precursors, its temperatures of decomposition were a mean 219 K from the published ones (42% of the absolute temperature; +162 K with its sign), or 120 K (23%; +40 K) if their carbon can become graphite, against 85 K for guessing their median. Many of the published ones are only upper bounds, and one is disputed. On the old cases, which are no test of the changes, it grew the metal in 19 of the 24 that did (RPBE in 4, and rev-vdW-DF2 in 2 if every adsorbate crowds every other), and wrongly in 3 of the 11 that didn't. It was off by 78 K (16%; +58 K) in 18 lowest reported temperatures of growth, against 47 K for guessing, and by 267 K (50%; +255 K) in 8 of decomposition, or 126 K (24%; +37 K) with graphite, against 86 K. Temperatures outside 50 to 650 °C count as those ends, and without graphite 9 of the 15 precursors didn't decompose below 650 °C. Most of the processes that grew the metal burn the ligands of Ru, Rh or Ir, and none confirms the model's growth from a chloride, or of a silicide or an aluminide.", "Against the tabulated enthalpies of 26 whole reactions of 12 precursors (halides, carbonyls and RuO₄), for each molecule of precursor, the mean absolute error was 1.57 eV (47% of the mean size) in rev-vdW-DF2, 1.59 (47%) in r²SCAN+rVV10, 1.94 (57%) in optB88-vdW and 1.76 (52%) in RPBE. Every one was too far uphill in every method, so the methods' spread doesn't show this error. VASP repeated three of them in all but RPBE, and was a further 0.05 to 0.36 eV uphill (2% to 13% of the error). In rev-vdW-DF2, 93 differences between them of over 0.3 eV (5.1 on average) were 15% off, and 95% had the right sign. So rev-vdW-DF2 missed our pass mark (0.5 eV and 15%). For 3 that burn two precursors' ligands, the mean absolute error was 5.53 eV (8.9% of the mean size) in rev-vdW-DF2, 4.46 (7.1%) in r²SCAN+rVV10, 5.67 (9.1%) in optB88-vdW and 4.88 (7.8%) in RPBE. So rev-vdW-DF2 missed our pass mark (the same).", "Against 15 barriers of small molecules on Ru, Rh, Ir and NiAl, derived from measurements (three are those of functionals that match molecular beams, one of them RPBE), the mean absolute error was 0.41 eV (46% of the mean size) in rev-vdW-DF2, 0.50 (55%) in r²SCAN+rVV10, 0.35 (39%) in optB88-vdW and 0.16 (18%) in RPBE. On average rev-vdW-DF2 put the 7 from the gas 0.56 eV (77%) too low, the 5 splittings on the surface 0.29 eV (31%) too low and the 3 recombinations 0.28 eV (22%) too high. In rev-vdW-DF2, 29 differences between them of over 0.2 eV (0.87 on average) were 58% off, and 86% had the right sign. So rev-vdW-DF2 missed our pass mark (0.2 eV and 25%, with differences under 50% off and 85% right in sign). RPBE met it. Trends between faces are barely tested. No measured case had a halogen, a precursor or a large ligand, or was on Mo or a silicide.", "Against 9 binding energies of H, O and small molecules on Ru, Rh and Ir, derived from measurements, the mean absolute error was 0.33 eV (29% of the mean size) in rev-vdW-DF2, 0.49 (43%) in r²SCAN+rVV10, 0.33 (29%) in optB88-vdW and 0.29 (25%) in RPBE. In rev-vdW-DF2, all of them were too strong. RPBE's error is mostly that of NH₃ and two alkanes, which it binds too weakly or not at all. In rev-vdW-DF2, 7 differences between them of over 0.2 eV (0.61 on average) were 25% off, and 100% had the right sign. So rev-vdW-DF2 missed our pass mark (0.2 eV and 25%, with differences under 50% off and 85% right in sign). Trends between faces are barely tested. No measured case had a halogen, a precursor or a large ligand, or was on Mo or a compound."], "this_network": {"fragments": 63, "steps": {"with a saddle": 81, "with no saddle on their lowest proposed path": 8, "with an estimated top": 2, "dropped, since a fragment of theirs falls apart by itself": 1, "left out for want of a value": 1}, "layers": 13, "left_out": ["Rh(CH2CHCH2)* + H* → Rh* + CH3CHCH2*"]}, "how_steps_are_given": "Each functional's list is the reaction energy and the barrier (electronic, in eV), and log10 of the rate constant per second at 200, 300 and 400 °C. All are for the bare face, and count from reactants that lie apart, so crowding changes them. A rate is the constant times each reactant's coverage, and a landing's is for one site at its dose's pressure. The bonds and the prefactor are rev-vdW-DF2's, and the prefactor goes with the electronic barrier at 300 °C. The lists of fastest steps rank only scissions, chosen transfers and desorption, and not additions or most other reverse steps, which may be faster.", "cycle": {"simulation": "rev-vdW-DF2's at 200 °C", "outcome": "self-limited growth", "its last cycle's balance for each Rh atom, to two figures, without traces but with side reactions, which an endless supply of gas can make huge": "Rh(CH2CHCH2)3(g) + 2.7 SiH3Cl(g) → 0.33 Rh3Si4(s) + 3 CH3CHCH2(g) + 1.3 SiCl2(g) + 2.5 H2(g)", "route": "One closed route along that cycle's net flows, for one unit of Rh3Si4. Others run beside it, so its net reaction needn't be the balance.", "net": {"reaction": "3 Rh(CH2CHCH2)3(g) + 8 SiH3Cl(g) → Rh3Si4(s) + 9 CH3CHCH2(g) + 4 SiCl2(g) + 15/2 H2(g)", "electronic energy, and free energy at 200, 300 and 400 °C with each gas at 1 bar, in eV": {"rev-vdW-DF2": [-6.22, -13.01, -14.43, -15.84], "r²SCAN+rVV10": [-5.18, -11.97, -13.39, -14.8], "optB88-vdW": [-5.62, -12.41, -13.83, -15.24], "RPBE": [-6.85, -13.64, -15.06, -16.47]}, "agreement": "The functionals agree on the sign at 300 °C, where they differ by up to 1.67 eV, or 12% of its mean size.", "by_other_methods": {"about": "Enthalpy at 298 K, partly from measurement. The gases and the solid's free atoms are in each method, in Gaussians, with rev-vdW-DF2's vibrations. The atoms condense by their elements' measured enthalpies of sublimation (CRC Handbook, 2000), and a compound forms from its elements in rev-vdW-DF2. It has no spin–orbit coupling, whose lowering of a heavy atom would put deposition further downhill. No rate or simulation uses it. Against the tabulated enthalpies of 12 reductions of gaseous halides and oxides by H₂, the mean absolute error was 0.46 eV (20% of the mean size) in ωB97M-V, 0.55 (23%) in ωB97M(2) and 0.35 (15%) in CCSD(T). So ωB97M-V missed our pass mark (0.5 eV and 15%). On the 26 reactions by which the slabs' methods were checked, the mean absolute error was 0.72 eV (21% of the mean size) in ωB97M-V, 0.85 (25%) in ωB97M(2) and 0.32 (9.4%) in CCSD(T). On the 3 that burn ligands, the mean absolute error was 1.68 eV (2.7% of the mean size) in ωB97M-V, 1.68 (2.7%) in ωB97M(2) and 0.32 (2.1%) in CCSD(T) (on the 1 that gave a value). No scored case had Rh or Ir.", "enthalpy_at_25_°C_eV": {"CCSD(T)": -5.99, "ωB97M-V": -7.6, "ωB97M(2)": -5.05}}}, "doses": [{"dose": "Rh(CH2CHCH2)3", "sum": "3 Rh(CH2CHCH2)3(g) + 4 Si* → Rh3Si4(s) + 9/2 CH3CHCH2(g) + 9/2 CH2CHCH*", "steps": [{"step": "Rh(CH2CHCH2)3(g) → Rh(CH2CHCH2)3*", "times": "3", "rev-vdW-DF2": [-1.28, 0.0, 3.7, 3.7, 3.7], "r²SCAN+rVV10": [-1.51, 0.0, 3.7, 3.7, 3.7], "optB88-vdW": [-1.42, 0.0, 3.7, 3.7, 3.7], "RPBE": [-0.2, 0.0, 0.4, 0.2, 0.0]}, {"step": "Rh(CH2CHCH2)3* → Rh(CH2CHCH2)2(CH2CHCH)* + H*", "times": "3", "rev-vdW-DF2": [-1.42, 0.02, 13.0, 13.1, 13.1], "r²SCAN+rVV10": [-1.59, 0.01, 13.0, 13.1, 13.1], "optB88-vdW": [-1.34, 0.07, 12.8, 12.7, 12.6], "RPBE": [-0.37, 0.43, 8.9, 9.5, 9.9], "bonds_at_the_saddle": "C–H 1.49 Å", "log10_prefactor": 13.2}, {"step": "Rh(CH2CHCH2)2(CH2CHCH)* → Rh(CH2CHCH2)2* + CH2CHCH*", "times": "3", "rev-vdW-DF2": [-0.74, 0.73, 5.5, 6.9, 7.9], "r²SCAN+rVV10": [-0.81, 0.72, 5.6, 7.0, 8.0], "optB88-vdW": [-0.73, 0.68, 6.0, 7.3, 8.3], "RPBE": [-1.0, 0.43, 8.7, 9.5, 10.1], "bonds_at_the_saddle": "Rh–C 3.07 Å", "log10_prefactor": 13.3}, {"step": "Rh(CH2CHCH2)2* → Rh(CH2CHCH2)* + CH2CHCH2*", "times": "3", "rev-vdW-DF2": [-0.46, 8.9, 9.7, 10.3], "r²SCAN+rVV10": [-0.47, 0.57, 8.0, 9.0, 9.7], "optB88-vdW": [0.44, 9.3, 10.1, 10.6], "RPBE": [-0.77, 0.38, 10.0, 10.7, 11.1], "bonds_at_the_saddle": "Rh–C 2.65 Å", "log10_prefactor": 14.0}, {"step": "Rh(CH2CHCH2)* → Rh* + CH2CHCH2*", "times": "3", "note": "Its lowest proposed path had no saddle. Any further barrier is the height of a pose on that path over the lowest one.", "rev-vdW-DF2": [0.77, 1.04, 1.8, 3.8, 5.1], "r²SCAN+rVV10": [0.86, 1.14, 0.7, 2.9, 4.4], "optB88-vdW": [0.7, 0.99, 2.4, 4.2, 5.5], "RPBE": [0.77, 1.18, 0.3, 2.5, 4.1], "log10_prefactor": 12.9}, {"step": "CH2CHCH2* → CH2CHCH* + H*", "times": "3/2", "rev-vdW-DF2": [0.12, 0.94, 3.6, 5.2, 6.3], "r²SCAN+rVV10": [0.05, 0.99, 3.1, 4.8, 5.9], "optB88-vdW": [0.11, 0.97, 3.4, 5.0, 6.2], "RPBE": [0.23, 0.99, 3.2, 4.8, 6.0], "bonds_at_the_saddle": "C–H 1.19 Å", "log10_prefactor": 13.5}, {"step": "CH2CHCH2* + H* → CH3CHCH2*", "times": "9/2", "rev-vdW-DF2": [0.0, 0.62, 7.1, 8.2, 9.0], "r²SCAN+rVV10": [0.06, 0.7, 6.3, 7.5, 8.3], "optB88-vdW": [-0.02, 0.68, 6.5, 7.7, 8.5], "RPBE": [-0.05, 0.69, 6.3, 7.6, 8.4], "bonds_at_the_saddle": "C–H 1.47 Å", "log10_prefactor": 13.6}, {"step": "CH3CHCH2* → CH3CHCH2(g)", "times": "9/2", "rev-vdW-DF2": [0.96, 0.96, 8.3, 9.9, 11.1], "r²SCAN+rVV10": [1.1, 1.1, 6.8, 8.7, 10.0], "optB88-vdW": [1.02, 1.02, 7.6, 9.4, 10.6], "RPBE": [0.26, 0.26, 13.0, 13.1, 13.1], "log10_prefactor": 18.4}, {"step": "Rh* → Rh(s)", "times": "3", "reaction_energy_eV": {"rev-vdW-DF2": -0.7, "r²SCAN+rVV10": -0.77, "optB88-vdW": -0.65, "RPBE": -0.54}}, {"step": "3/4 Rh(s) + Si* → 1/4 Rh3Si4(s)", "times": "4", "reaction_energy_eV": {"rev-vdW-DF2": -0.84, "r²SCAN+rVV10": -1.01, "optB88-vdW": -0.78, "RPBE": -0.84}}]}, {"dose": "SiH3Cl", "sum": "9/2 CH2CHCH* + 8 SiH3Cl(g) → 9/2 CH3CHCH2(g) + 4 SiCl2(g) + 15/2 H2(g) + 4 Si*", "steps": [{"step": "SiH3Cl(g) → SiH3Cl*", "times": "8", "rev-vdW-DF2": [-0.61, 0.0, 5.0, 5.0, 4.9], "r²SCAN+rVV10": [-0.69, 0.0, 5.0, 5.0, 4.9], "optB88-vdW": [-0.55, 0.0, 5.0, 5.0, 4.9], "RPBE": [0.08, 0.08, 0.8, 1.1, 1.4]}, {"step": "SiH3Cl* → SiH2Cl* + H*", "times": "8", "rev-vdW-DF2": [-1.09, 0.18, 10.7, 11.1, 11.3], "r²SCAN+rVV10": [-1.2, 0.2, 10.5, 10.9, 11.1], "optB88-vdW": [-1.06, 0.13, 11.2, 11.5, 11.6], "RPBE": [-0.97, 0.17, 10.8, 11.1, 11.4], "bonds_at_the_saddle": "Si–H 1.59 Å", "log10_prefactor": 12.6}, {"step": "SiH2Cl* → SiHCl* + H*", "times": "8", "rev-vdW-DF2": [-0.07, 0.4, 9.8, 10.4, 10.9], "r²SCAN+rVV10": [-0.1, 0.44, 9.3, 10.0, 10.6], "optB88-vdW": [-0.13, 0.41, 9.6, 10.3, 10.8], "RPBE": [-0.14, 0.37, 10.1, 10.7, 11.2], "bonds_at_the_saddle": "Si–H 2.38 Å", "log10_prefactor": 13.9}, {"step": "SiHCl* → SiCl* + H*", "times": "8", "rev-vdW-DF2": [0.07, 8.4, 9.2, 9.8], "r²SCAN+rVV10": [0.09, 0.53, 8.0, 8.9, 9.5], "optB88-vdW": [0.06, 0.57, 7.6, 8.6, 9.3], "RPBE": [-0.14, 0.35, 9.9, 10.5, 10.9], "bonds_at_the_saddle": "Si–H 1.99 Å", "log10_prefactor": 13.5}, {"step": "CH2CHCH* + H* → CH2CHCH2*", "times": "9/2", "rev-vdW-DF2": [-0.12, 0.82, 4.5, 6.1, 7.2], "r²SCAN+rVV10": [-0.05, 0.95, 3.2, 5.0, 6.2], "optB88-vdW": [-0.11, 0.85, 4.2, 5.8, 6.9], "RPBE": [-0.23, 0.75, 5.3, 6.7, 7.7], "bonds_at_the_saddle": "C–H 1.19 Å", "log10_prefactor": 13.3}, {"step": "CH2CHCH2* + H* → CH3CHCH2*", "times": "9/2", "values": "as above"}, {"step": "CH3CHCH2* → CH3CHCH2(g)", "times": "9/2", "values": "as above"}, {"step": "SiCl* → Cl* + Si*", "times": "4", "rev-vdW-DF2": [-0.34, 0.39, 8.2, 8.9, 9.4], "r²SCAN+rVV10": [-0.35, 0.46, 7.4, 8.3, 8.9], "optB88-vdW": [-0.38, 0.4, 8.0, 8.7, 9.3], "RPBE": [-0.28, 7.1, 8.0, 8.6], "bonds_at_the_saddle": "Si–Cl 2.31 Å", "log10_prefactor": 12.3}, {"step": "SiCl* + Cl* → SiCl2*", "times": "4", "rev-vdW-DF2": [0.04, 0.33, 9.0, 9.6, 10.0], "r²SCAN+rVV10": [0.01, 0.33, 9.0, 9.6, 10.0], "optB88-vdW": [0.05, 0.35, 8.8, 9.4, 9.9], "RPBE": [0.3, 0.52, 6.9, 7.9, 8.6], "bonds_at_the_saddle": "Si–Cl 3.46 Å", "log10_prefactor": 12.5}, {"step": "SiCl2* → SiCl2(g)", "times": "4", "rev-vdW-DF2": [2.71, 2.71, -10.9, -6.1, -2.8], "r²SCAN+rVV10": [3.11, 3.11, -15.2, -9.6, -5.7], "optB88-vdW": [2.66, 2.66, -10.4, -5.7, -2.4], "RPBE": [1.89, 1.89, -2.3, 1.0, 3.3], "log10_prefactor": 17.7}, {"step": "2 H* → H2*", "times": "15/2", "note": "Its top is the highest of several saddles.", "rev-vdW-DF2": [0.52, 0.73, 6.4, 7.7, 8.5], "r²SCAN+rVV10": [0.69, 0.84, 5.3, 6.7, 7.7], "optB88-vdW": [0.55, 0.88, 4.9, 6.4, 7.5], "RPBE": [0.46, 0.84, 5.3, 6.7, 7.7], "bonds_at_the_saddle": "H–H 1.30 Å", "log10_prefactor": 14.1}, {"step": "H2* → H2(g)", "times": "15/2", "rev-vdW-DF2": [0.05, 0.05, 11.7, 11.7, 11.6], "r²SCAN+rVV10": [0.05, 0.05, 11.7, 11.7, 11.6], "optB88-vdW": [0.07, 0.07, 11.6, 11.5, 11.5], "RPBE": [-0.01, 0.0, 12.4, 12.3, 12.1], "log10_prefactor": 12.2}]}]}, "competing_reactions": {"fastest_steps_of_each_reactant_and_ligand": {"Rh(CH2CHCH2)3*": [{"step": "Rh(CH2CHCH2)3* → Rh(CH2CHCH2)2(CH2CHCH)* + H*", "values": "as above"}, {"step": "Rh(CH2CHCH2)3* → Rh(CH2CHCH2)2* + CH2CHCH2*", "note": "Its lowest proposed path only rose, with no saddle, so the barrier is a lower bound for that path.", "rev-vdW-DF2": [-2.28, 0.27, 10.0, 10.5, 10.9], "r²SCAN+rVV10": [-2.45, 0.31, 9.6, 10.2, 10.6], "optB88-vdW": [-2.18, 0.26, 10.1, 10.6, 10.9], "RPBE": [-1.6, 0.19, 10.9, 11.2, 11.4], "log10_prefactor": 12.9}, {"step": "Rh(CH2CHCH2)3* → Rh(CH2CHCH2)2(CH2CCH2)* + H*", "rev-vdW-DF2": [-1.5, 0.85, 5.9, 7.2, 8.1], "r²SCAN+rVV10": [-1.72, 0.86, 5.8, 7.1, 8.1], "optB88-vdW": [-1.37, 0.93, 5.0, 6.5, 7.5], "RPBE": [-0.41, 1.13, 2.8, 4.7, 6.0], "bonds_at_the_saddle": "C–H 1.71 Å", "log10_prefactor": 14.7}, {"step": "Rh(CH2CHCH2)3* → Rh(CH2CHCH2)3(g)", "rev-vdW-DF2": [1.28, 1.28, 4.7, 7.1, 8.6], "r²SCAN+rVV10": [1.51, 1.51, 2.3, 5.0, 6.9], "optB88-vdW": [1.42, 1.42, 3.2, 5.8, 7.6], "RPBE": [0.2, 0.2, 13.0, 13.1, 13.1], "log10_prefactor": 18.3}], "SiH3Cl*": [{"step": "SiH3Cl* → SiH3* + Cl*", "rev-vdW-DF2": [-1.13, 0.0, 12.2, 12.2, 12.2], "r²SCAN+rVV10": [-1.23, 0.01, 12.1, 12.1, 12.1], "optB88-vdW": [-1.12, 0.01, 12.1, 12.1, 12.1], "RPBE": [-1.08, 0.04, 11.8, 11.9, 11.9], "bonds_at_the_saddle": "Si–Cl 2.14 Å", "log10_prefactor": 12.2}, {"step": "SiH3Cl* → SiH2Cl* + H*", "values": "as above"}, {"step": "SiH3Cl* → SiH3Cl(g)", "rev-vdW-DF2": [0.61, 0.61, 9.8, 10.8, 11.5], "r²SCAN+rVV10": [0.69, 0.69, 8.9, 10.1, 10.9], "optB88-vdW": [0.55, 0.55, 10.4, 11.3, 11.9], "RPBE": [-0.08, 0.0, 13.0, 13.1, 13.1], "log10_prefactor": 16.2}], "CH2CHCH2*": [{"step": "CH2CHCH2* → CH2CHCH* + H*", "values": "as above"}, {"step": "CH2CHCH2* → CH2CCH2* + H*", "rev-vdW-DF2": [0.42, 1.26, 1.0, 3.0, 4.5], "r²SCAN+rVV10": [0.38, 1.33, 0.2, 2.4, 3.9], "optB88-vdW": [0.43, 1.4, -0.5, 1.7, 3.4], "RPBE": [0.63, 1.48, -1.3, 1.1, 2.8], "bonds_at_the_saddle": "C–H 1.72 Å", "log10_prefactor": 14.1}]}, "the_precursor_alone": {"about": "One dose and purge of the precursor on the clean face at 400 °C, in rev-vdW-DF2's simulation.", "gases_given_off_less_taken_up_per_nm2": {"CH3CHCH2(g)": 39, "CH2CCH2(g)": 38, "Rh(CH2CHCH2)3(g)": -27, "C2H2(g)": 6.9, "H2(g)": 4.4, "C2H4(g)": 0.17, "CH3(g)": 0.039}, "left_on_each_nm2": {"C2*": 0.12, "Rh*": 0.093}, "one_of_its_routes": "Rh(CH2CHCH2)3(g) → Rh(s) + 3/2 CH3CHCH2(g) + 3/2 CH2CCH2(g)", "steps": [{"step": "Rh(CH2CHCH2)3(g) → Rh(CH2CHCH2)3*", "values": "as above"}, {"step": "Rh(CH2CHCH2)3* → Rh(CH2CHCH2)2(CH2CHCH)* + H*", "values": "as above"}, {"step": "Rh(CH2CHCH2)2(CH2CHCH)* → Rh(CH2CHCH2)2* + CH2CHCH*", "values": "as above"}, {"step": "Rh(CH2CHCH2)2* → Rh(CH2CHCH2)* + CH2CHCH2*", "values": "as above"}, {"step": "Rh(CH2CHCH2)* → Rh* + CH2CHCH2*", "values": "as above"}, {"step": "Rh* → Rh(s)", "values": "as above"}, {"step": "CH2CHCH2* → CH2CCH2* + H*", "times": "3/2", "values": "as above"}, {"step": "CH2CHCH* + H* → CH2CHCH2*", "values": "as above"}, {"step": "CH2CHCH2* + H* → CH3CHCH2*", "times": "3/2", "values": "as above"}, {"step": "CH3CHCH2* → CH3CHCH2(g)", "times": "3/2", "values": "as above"}, {"step": "CH2CCH2* → CH2CCH2(g)", "times": "3/2", "rev-vdW-DF2": [1.84, 1.84, -0.6, 2.6, 4.9], "r²SCAN+rVV10": [2.06, 2.06, -3.0, 0.7, 3.2], "optB88-vdW": [1.79, 1.79, -0.1, 3.1, 5.3], "RPBE": [0.94, 0.94, 9.0, 10.6, 11.7], "log10_prefactor": 18.8}]}, "by_thermodynamics": {"about": "Each reactant's most favourable overall reaction by itself or with the film, whatever its rate, among the calculated solids and this network's gases, by rev-vdW-DF2's free energy at 300 °C.", "Rh(CH2CHCH2)3": {"reaction": "3/2 RhSi(s) + Rh(CH2CHCH2)3(g) → 1/2 Rh5Si3(s) + 21/4 C(s) + 15/4 CH4(g)", "electronic energy, and free energy at 200, 300 and 400 °C with each gas at 1 bar, in eV": {"rev-vdW-DF2": [-5.8, -7.54, -7.87, -8.18], "r²SCAN+rVV10": [-5.97, -7.71, -8.04, -8.36], "optB88-vdW": [-5.79, -7.53, -7.86, -8.18], "RPBE": [-5.33, -7.07, -7.4, -7.71]}, "agreement": "The functionals agree on the sign at 300 °C, where they differ by up to 0.64 eV, or 8% of its mean size."}, "SiH3Cl": {"reaction": "9/4 RhSi(s) + SiH3Cl(g) → 3/4 Rh3Si4(s) + 1/4 SiCl4(g) + 3/2 H2(g)", "electronic energy, and free energy at 200, 300 and 400 °C with each gas at 1 bar, in eV": {"rev-vdW-DF2": [-0.23, -0.56, -0.61, -0.68], "r²SCAN+rVV10": [-0.24, -0.56, -0.62, -0.68], "optB88-vdW": [-0.14, -0.47, -0.52, -0.59], "RPBE": [-0.05, -0.38, -0.44, -0.5]}, "agreement": "The functionals agree on the sign at 300 °C, where they differ by up to 0.18 eV, or 33% of its mean size."}}, "decomposition_in_the_gas": {"method": "Single points in Gaussian bases in our DFT code, on PBE0-D3(BJ) structures, for the single steps that a search with the learned potential OrbMol-v2 found likeliest. Saddles have transition-state theory's rates, and bonds that break without one a ceiling, from rejoining at every collision. The rates are for 10 Pa of the vapour in 100 Pa of N2, and are forward ones alone, so less is lost where the products rejoin. Surfaces, chains and routes of several steps aren't counted, and can be far faster. Against 5 measured rates of silanes' and aluminium alkyls' eliminations at high pressure, the rates were off by a mean factor of 18.1 in ωB97M-V, 19.8 in PBE0-D3(BJ) and 86.0 in r²SCAN-D4. As free-energy barriers, in ωB97M-V, 8 differences between them of over 0.2 eV (0.68 on average) were 29% off, and 100% had the right sign. So ωB97M-V missed our pass mark (tenfold, with differences under 50% off and 85% right in sign). No transition metal's rate was checked, nor the slowing at low pressure. These rates aren't in the simulation.", "Rh(CH2CHCH2)3": {"fastest_at_400_°C": "Rh(CH2CHCH2)3 → Rh(CH2CHCH2)2 + CH2CHCH2", "doubts": ["Some of these results are doubtful; see the notes after them."], "log10 of a ceiling on the calculated channels' forward rate per second at 200, 300 and 400 °C": {"ωB97M-V": [-1.8, 1.6, 3.9], "PBE0-D3(BJ)": [-2.3, 1.6, 4.2], "r²SCAN-D4": [-3.0, 1.0, 3.7], "ωB97M(2)": [-7.4, -2.7, 0.6], "CCSD(T)": [-5.3, -1.0, 2.1]}, "notes_on_the_results": {"doubts": ["The total lacks Rh(CH2CHCH2)3 → RhH(CH2CHCH2)2 + CH2CCH2, which has no rate but may be faster.", "ωB97M-V's energy of Rh(CH2CHCH2)3 → Rh(CH2CHCH2)2 + CH2CHCH2 is 34 kJ/mol below CCSD(T)'s 261 (both electronic), so the main value is unsure.", "The energy of Rh(CH2CHCH2)3 → Rh(CH2CHCH2)2 + CH2CHCH2 by ωB97M(2) lies 51 kJ/mol outside the other functionals' 221 to 227 (all electronic). Either side may be wrong."]}}, "SiH3Cl": {"fastest_at_400_°C": "SiH3Cl → SiHCl + H2", "log10 of the calculated channels' forward rate per second at 200, 300 and 400 °C": {"ωB97M-V": [-16.1, -11.2, -7.7], "PBE0-D3(BJ)": [-14.9, -10.2, -6.9], "r²SCAN-D4": [-14.4, -9.8, -6.6], "ωB97M(2)": [-17.2, -12.1, -8.5], "CCSD(T)": [-16.5, -11.5, -8.0]}}}}, "simulated_growth": {"about": "Simulated every 25 °C. Growth is the metal's atoms a nm² in the last cycle, and counts from 0.15. It's unlimited, as in chemical vapour deposition, if it's over 30 or if a dose of the precursor by itself still deposits over a quarter as much after 200 to 1,900 s of it, on the shared steps, which lack any traps or routes that this cycle's add. That deposit may then still be changing, by tenfold or more. What one reactant deposits otherwise is named at about that share, and etching is a net loss of the metal. Such rates assume an endless supply of gas. Self-limited growth needn't be saturated, since the cycle may clear the residues that stop a reactant by itself. A window is where growth is self-limited, the metal's share of the deposit is within 9 at.% of the film's, the precursor doesn't go on depositing with its residues, and no foreign solid is named. One is named only if it's favoured at the end of every dose (in unlimited growth, of the precursor's), among the elements and the incomplete set of compounds, nearly all binary, that were calculated. The face also has to hold over one atom a nm² of each of its foreign elements, even if only in whole ligands, so a solid may be favoured within a window too. Of several, the one that gains most for each of its atoms is named, though another may be more stable. Wherever growth passed those tests as self-limited, up to five cycles were also run with the precursor's dose 100 times as long, and likewise with that of any co-reactant with Al or Zn. The precursor's part of a deposit is its metal, and that co-reactant's is all the rest. Unless that part was then under 4.5 atoms a nm², or under 7.5 times the usual growth, whole runs followed with the dose 10 and 100 times as long, and one that swings gives its mean. A rise from one length to the next is steep if each usual dose's length adds over 0.15 atoms a nm², and over a quarter of the usual growth. Growth doesn't count as self-limited where that part passes 45 atoms a nm² (80 for the precursor on a metal, with a co-reactant of Si or B, or with one of Al or Zn where the precursor alone deposits under 0.15) with or after a steep rise, even if it then levels off. Where the hundredfold dose gave under 45, but over 13.5 and over 22.5 times the usual growth, a dose 1,000 times as long was run too, which counts only if its own rise is steep. All those runs start from the clean face, which a longer dose can poison sooner, so a rise can be missed. The amounts are given up to 400 °C, and not for the further runs. All four functionals put every checked deposition from a halide, a carbonyl or RuO4 too far uphill, by about half of its enthalpy's mean size, so a lack of growth, or etching, may be false even where they agree.", "doubt": "At 125 to 300 °C in rev-vdW-DF2; 100 and 325 to 350 °C in r²SCAN+rVV10; 125 to 325 °C in optB88-vdW; 250 to 300 and 425 to 650 °C in RPBE the deposit's ratio of Si to Rh is over an eighth off 1, so some or all of it is another silicide or the metal, though it counts as RhSi. Any metal from the precursor by itself grows at this compound face's rates, though it would soon cover the face, so such growth may be false. As the precursor lands, a ligand already lets go of much of its hold on the metal, so its binding includes that, and its first barriers aren't those of the whole molecule. Whether a search finds such a form is partly chance, and can make similar precursors' binding differ by over 2 eV. The precursor's carbon has no sink in the model's main runs, so any that stays shuts the face, and limits the growth by assumption. A lack of deposition by the precursor alone, or a window's upper end, is therefore no sign that it's stable. In the other limit, if its carbon can also become graphite with no barrier, which may be too easy, the precursor alone first goes on depositing at 300 °C in rev-vdW-DF2. Only bare C atoms and chains become graphite, so any other fragments can jam the face, and delay that by over 100 K. In rev-vdW-DF2 at 200 °C more of the metal goes into Rh3Si4 than into RhSi. It counts as the film because the whole deposit is within 9 at.% of its composition. Whether rev-vdW-DF2 has a window rests on which adsorbates are assumed to crowd each other.", "rev-vdW-DF2": {"outcomes": {"50 °C": "no growth of RhSi", "75 °C": "self-limited growth", "100 °C": "self-limited growth, with solid C favoured", "125 to 300 °C": "self-limited growth", "325 to 525 °C": "unlimited growth, with solid C favoured", "550 to 650 °C": "unlimited growth, off the film's composition, with solid C favoured"}, "°C": [100, 150, 200, 250, 300, 350, 400], "Rh in a cycle": [0.86, 3.2, 3.3, 3.3, 3.3, 4.5, 24], "Si in a cycle": [0.88, 4.3, 4.4, 4.4, 4.4, 6.0, 33], "Rh from the precursor alone, with no sink for its carbon": [0, 0, 0, 0, 0.18, 3.9, 28], "Rh from the precursor alone, if its residues can form solids, and its carbon graphite, with no barrier": [0, 0, 0, 0, 0.21, 4.1, 30], "C left in broken ligands by its first dose": [12, 17, 17, 17, 15, 0.57, 0.27], "at_50_°C_where_the_cycles_give_no_growth": {"left_on_each_nm2": {"SiCl2*": 3.4, "Si*": 1.7, "Rh(CH2CHCH2)*": 1.7, "SiCl*": 1.1}, "most_limiting_step": "Rh(CH2CHCH2)* → Rh* + CH2CHCH2*, in the dose and purge of SiH3Cl. Its barrier on the bare face is 1.04 eV. Made ten times faster both ways, it raises the growth a few cycles later from 0.022 to 0.13, the most of 17 tried that pile up no residue. Over the last 20 of 200 more cycles the mean growth is 0.042 with that haste, and 0.022 without. It makes a bare adatom, which real growth may not need."}}, "r²SCAN+rVV10": {"outcomes": {"50 to 75 °C": "no growth of RhSi", "100 °C": "self-limited growth", "125 to 275 °C": "self-limited growth, with solid SiC favoured", "300 °C": "self-limited growth, with solid C favoured", "325 to 350 °C": "self-limited growth", "375 to 575 °C": "unlimited growth, with solid C favoured", "600 to 650 °C": "unlimited growth, off the film's composition, with solid C favoured"}, "°C": [100, 150, 200, 250, 300, 350, 400], "Rh in a cycle": [0.16, 1.0, 3.0, 3.1, 3.1, 3.2, 4.4], "Si in a cycle": [0.21, 1.4, 3.9, 4.1, 4.2, 4.2, 5.8], "Rh from the precursor alone, with no sink for its carbon": [0.019, 0, 0, 0, 0.0053, 0.31, 3.5], "Rh from the precursor alone, if its residues can form solids, and its carbon graphite, with no barrier": [0.019, 0, 0, 0, 0.0061, 0.36, 4.1], "C left in broken ligands by its first dose": [7.7, 12, 18, 18, 17, 15, 1.9], "at_75_°C_where_the_cycles_give_no_growth": {"left_on_each_nm2": {"SiCl2*": 3.8, "Rh(CH2CHCH2)*": 2.6, "Si*": 1.4, "SiCl*": 0.75}, "most_limiting_step": "Rh(CH2CHCH2)* → Rh* + CH2CHCH2*, in the dose and purge of SiH3Cl. Its barrier on the bare face is 1.14 eV. Made ten times faster both ways, it raises the growth a few cycles later from 0.022 to 0.12, the most of 19 tried that pile up no residue. Over the last 20 of 200 more cycles the mean growth is 0.099 with that haste, and 0.026 without. It makes a bare adatom, which real growth may not need."}}, "optB88-vdW": {"outcomes": {"50 to 100 °C": "self-limited growth", "125 °C": "self-limited growth; a dose converts or removes nearly all of the main solid within reach, so the amounts may depend on that assumed depth", "150 to 325 °C": "self-limited growth", "350 to 550 °C": "unlimited growth, with solid C favoured", "575 to 650 °C": "unlimited growth, off the film's composition, with solid C favoured"}, "°C": [100, 150, 200, 250, 300, 350, 400], "Rh in a cycle": [2.5, 4.0, 3.8, 3.8, 3.7, 3.8, 6.2], "Si in a cycle": [2.6, 5.3, 5.1, 5.0, 5.0, 5.1, 8.3], "Rh from the precursor alone, with no sink for its carbon": [0, 0, 0, 0, 0.008, 2.9, 5.7], "Rh from the precursor alone, if its residues can form solids, and its carbon graphite, with no barrier": [0, 0, 0, 0, 0.0081, 3.0, 6.0], "C left in broken ligands by its first dose": [15, 18, 18, 18, 17, 14, 0.032]}, "RPBE": {"outcomes": {"50 to 75 °C": "no growth of RhSi", "100 to 200 °C": "no growth of RhSi, with solid C favoured", "225 to 300 °C": "self-limited growth", "325 to 400 °C": "unlimited growth, with solid C favoured", "425 to 650 °C": "unlimited growth"}, "°C": [100, 150, 200, 250, 300, 350, 400], "Rh in a cycle": [0.015, 0.0057, 0.02, 0.4, 0.39, 0.41, 0.54], "Si in a cycle": [0.015, 0, 0.011, 0.51, 0.55, 0.71], "Rh from the precursor alone, with no sink for its carbon": [0.0052, 0.007, 0.007, 0.0096, 0.028, 0.56, 0.64], "Rh from the precursor alone, if its residues can form solids, and its carbon graphite, with no barrier": [0.0052, 0.007, 0.007, 0.0096, 0.31, 0.56, 0.64], "still_changing_in_the_last_cycle": "100 and 150 °C", "earlier_cycles_that_did_grow_where_the_last_doesn't,_if_ten_or_more": {"150 °C": 12, "175 °C": 30, "200 °C": 27}, "C left in broken ligands by its first dose": [1.0, 1.2, 1.8, 1.9, 1.9, 1.4, 0.053], "at_200_°C_where_the_cycles_give_no_growth": {"left_on_each_nm2": {"Cl*": 5.1, "CH2CHCH*": 0.65}, "most_limiting_step": "SiH3Cl* → SiH2Cl* + H*, in the dose and purge of SiH3Cl. Its barrier on the bare face is 0.17 eV. Made ten times faster both ways, it raises the growth a few cycles later from 0.02 to 0.16, the most of 14 tried that pile up no residue. Over the last 20 of 200 more cycles the mean growth is 0.15 with that haste, and 0.019 without."}}, "rev-vdW-DF2, if every adsorbate crowds every other": {"50 to 475 °C": "no growth of RhSi", "500 to 650 °C": "unlimited growth, off the film's composition, with solid C favoured"}, "rev-vdW-DF2, if a metal atom can join or leave the film with one halogen, as at a kink": {"50 °C": "no growth of RhSi", "75 °C": "self-limited growth", "100 °C": "self-limited growth, with solid C favoured", "125 to 300 °C": "self-limited growth", "325 to 525 °C": "unlimited growth, with solid C favoured", "550 to 650 °C": "unlimited growth, off the film's composition, with solid C favoured"}}, "one_simulated_cycle": {"about": "Cycle 6 of rev-vdW-DF2's simulation at 200 °C, on each nm². Only the largest amounts are given.", "doses": [{"dose": "Rh(CH2CHCH2)3", "gases_given_off_less_taken_up": {"CH3CHCH2(g)": 4.2, "Rh(CH2CHCH2)3(g)": -3.3, "H2(g)": 0.29, "CH2CCH2(g)": 0.0098}, "left_after_its_purge": {"Si*": 9.7, "CH2CHCH*": 4.8, "SiCH2CHCH2*": 1.0}, "change_in_solids": {"Rh3Si4(s)": 1.1, "RhSi(s)": 0.047}}, {"dose": "SiH3Cl", "gases_given_off_less_taken_up": {"SiH3Cl(g)": -8.9, "H2(g)": 8.0, "CH3CHCH2(g)": 5.8, "SiCl2(g)": 4.4, "CH2CCH2(g)": 0.0089}, "left_after_its_purge": {"Si*": 15}, "change_in_solids": {"RhSi(s)": -0.043}}]}, "simulated_window_up_to_400_°C": {"rev-vdW-DF2": "75 and 125 to 300 °C", "r²SCAN+rVV10": "100 and 325 to 350 °C", "optB88-vdW": "50 to 325 °C", "RPBE": "225 to 300 °C", "agreement": "All have one, but no temperature is in all of them.", "rev-vdW-DF2, if every adsorbate crowds every other": "none", "rev-vdW-DF2, if the steps whose tops weren't found have no barrier": "75 and 125 to 300 °C", "rev-vdW-DF2, if a metal atom can join or leave the film with one halogen, as at a kink": "75 and 125 to 300 °C", "what the precursor's own deposition leaves of each window if its carbon can also become graphite with no barrier": {"rev-vdW-DF2": "75 and 125 to 300 °C", "r²SCAN+rVV10": "100 and 325 to 350 °C", "optB88-vdW": "50 to 325 °C", "RPBE": "225 to 275 °C"}, "caveat": "Within rev-vdW-DF2's window, a long dose of the precursor by itself favours solid C. It might go on decomposing on that solid, which the model can't show, so a real window may end far lower.", "solids_within_a_cycle": "At 200 °C rev-vdW-DF2 favours solid C after Rh(CH2CHCH2)3, by 1.64 eV an atom. The model keeps such atoms on top, for another dose to remove, so a real film may be less pure, or that solid.", "self-limited growth, without the window's other conditions": {"rev-vdW-DF2": "75 to 300 °C", "r²SCAN+rVV10": "100 to 350 °C", "optB88-vdW": "50 to 325 °C", "RPBE": "225 to 300 °C"}}}